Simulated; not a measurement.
{"formula": "InAl3As4", "space_group": "P-43m", "property": "point defect", "of": {"defect": "Sn on In's site"}, "method": {"name": "HSE06 supercell at one k-point, with the atoms relaxed from where r²SCAN left them after a search in PBEsol, and corrected for its size, with r²SCAN's changes of energy in a larger supercell of 96 atoms", "program": "VASP 6.6.1, with our DFT code for the band gap and the permittivities, and pydefect 0.10.1 for the correction", "known_error": "Twenty donors' levels were 0.13 eV from measured ones on average, but the eight deeper than 0.1 eV were 0.3 off and the worst 1.2; those tests had no larger supercell and no relaxation in the hybrid."}, "notes": ["Charges from +1 to −1 were calculated, in a supercell of 48 atoms whose images lie 10.0 Å apart. There, at one mean-value k-point, away from Γ, VASP relaxed nine defect structures with PBEsol, and then, with r²SCAN, the best at each charge that the defect held. A relaxation stops, often at its first step in the second functional, once it is predicted to gain under 4 meV more in the first or 8 meV in the second, and that gain is counted. One that runs out of steps may have up to 50 meV left. The size correction (after Kumagai and Oba) uses a static permittivity of 11.2.", "Only the nearest neighbours are listed, so longer bonds may be left out.", "The remaining notes are on the crystal's structure and ground state.", "The gap in r²SCAN is typically 20 to 30% too narrow, by our tests."], "caution": "Some of these results are doubtful; see the notes after them.", "values": {"host_band_gap_eV": 2.18, "stable_charges": [1, 0, -1], "transition_levels": [{"charges": "+1/0", "above_valence_band_eV": 2.07, "below_conduction_band_eV": 0.11}, {"charges": "0/-1", "above_valence_band_eV": 2.18, "below_conduction_band_eV": 0.0}]}, "structure": {"cell": {"a": 5.78}, "sites": [["In", "1a", 0, 0, 0], ["Al", "3c", 0, 0.5, 0.5], ["As", "4e", 0.2606, 0.2606, 0.2606]], "relaxed_in": "r²SCAN", "starting_structure": "an ordered model of a disordered alloy, made by putting other elements into a structure from the Materials Project or the Crystallography Open Database and relaxing it with the learned potential PET-OMat"}, "ground_state": {"method": "r²SCAN", "program": "our DFT code", "energy_above_hull_meV_per_atom": 11, "magnetic_order": "none"}, "notes_on_the_results": {"notes": ["VASP then relaxed the perfect cell and three of the defect's structures in HSE06, on the same lattice. The perfect cell's atoms hardly moved. The valence-band top is the perfect cell's highest level, moved by r²SCAN's step from its k-point to the true top, and the gap of 2.2 eV is HSE06's by our DFT code.", "With r²SCAN, VASP also relaxed the states that are stable or nearly so in a larger supercell, of 96 atoms whose images lie 14.2 Å apart, and corrected them likewise. That changed their energies by 0.00 eV at +1, −0.04 eV at 0 and −0.06 eV at −1. HSE06 wasn't run in that cell, and its energies at those charges are given the same changes.", "As the Fermi level rises through the gap, the defect's charge goes from +1 to 0, then −1. (+1/0) lies 2.07 eV above the valence-band top and 0.11 eV below the conduction-band bottom. (0/−1) lies 2.18 eV above the valence-band top and 0.00 eV below the conduction-band bottom.", "Counting from the valence-band top, the study from r²SCAN's energies, in the same gap, has (+1/0) at 1.97 eV.", "At a charge of +1, it has 4 As at 2.60 Å, where In had 4 As at 2.61 Å. At a charge of 0, with one unpaired electron and 31% of the atoms' spin on one Sn, it has 4 As at 2.66 Å, where In had 4 As at 2.61 Å. At a charge of −1, it has 3 As at 2.62 Å and 3 Al at 3.12 Å, where In had 4 As at 2.61 Å (of which 1 As is now 3.52 Å away), and lies 1.3 Å off the site.", "The defect's own relaxation in HSE06 gained 0.00 eV at +1, 0.00 eV at 0 and 0.02 eV at −1.", "The charge 0 is stable by only 0.06 eV, which is within this method's error, so it may not be stable at all. The level (0/−1) lies so near the conduction-band bottom that the charge −1 may not be stable."]}, "run_times": {"this_property": ["Our DFT code, r²SCAN single point (8 atoms, 54 k-points): 5 s on 4 vCPUs (AMD EPYC).", "Our DFT code, HSE06 single point (8 atoms, 54 k-points): 14 s on 16 vCPUs (AMD EPYC).", "Our DFT code, r²SCAN single point with band energies (8 atoms, 5×5×5 k-mesh, bands at 4 k-points): 5 s on 4 vCPUs (AMD EPYC).", "Our DFT code, r²SCAN DFPT Γ-point phonons, permittivity and Born charges with their ground state (8 atoms, 5×5×5 k-mesh, further k-points of its own for the field's response): 29 s on 16 vCPUs (AMD EPYC).", "pydefect, finite-size charge corrections, 12 runs: 2 to 3 s each on 4 vCPUs (AMD EPYC), summing to 28 s.", "Its runs, timed or not, include those on the perfect crystal, and the semilocal search for the defect's structures."]}}